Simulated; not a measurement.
{"formula": "La6Pt3Ge", "space_group": "P2_1/m", "property": "relaxed structure and formation energy", "method": {"name": "r²SCAN", "program": "our DFT code", "known_error": "On alloys and other crystals with few anions or none in our tests, it missed measured formation enthalpies by 0.05 eV per atom and volumes by 1.5% on average. Its competing phases and elements may have used any of our builds. Put on one zero, their energies agreed within 0.13 meV per atom in nine of ten, but about one magnetic run in fifty ended in another state."}, "notes": ["The values with spin–orbit coupling rest on a further run, with no atom moved. All the others leave it out. In our tests on six compounds, our DFT code and VASP differed by 0.01 eV per atom on average in the coupling's effect on the formation energy.", "The hull is built from a list of measured and predicted phases of these elements, in the same method. Most of those were relaxed by a learned potential and then loosely by DFT, which in a few left the potential's cell as it was.", "In our tests the cohesive energies of 22 transition metals missed by 0.4 eV per atom on average, and a compound carries its elements' errors in proportion.", "The states at the Fermi level are averaged over about 0.1 eV.", "A label such as La1 counts that element's sites, in the structure's order.", "The formation energy is relative to double hcp La, fcc Pt and diamond Ge.", "Our list of phases has no other structure of this formula, so none was compared."], "structure": {"cell": {"a": 12.026, "b": 4.337, "c": 12.326, "beta": 107.89}, "sites": [["La", "2e", 0.0268, 0.25, 0.3909], ["La", "2e", 0.1072, 0.25, 0.9421], ["La", "2e", 0.3801, 0.25, 0.5435], ["La", "2e", 0.5852, 0.25, 0.9014], ["La", "2e", 0.6959, 0.25, 0.2407], ["La", "2e", 0.7695, 0.25, 0.731], ["Pt", "2e", 0.0554, 0.25, 0.165], ["Pt", "2e", 0.3486, 0.25, 0.9208], ["Pt", "2e", 0.8163, 0.25, 0.5027], ["Ge", "2e", 0.447, 0.25, 0.3096]], "relaxed_in": "r²SCAN", "before_relaxation": {"source": "a calculated one from the Alexandria database", "space_group": "P2_1/m", "cell": {"a": 12.096, "b": 4.324, "c": 12.371, "beta": 108.13}, "sites": [["La", "2e", 0.0257, 0.25, 0.3882], ["La", "2e", 0.107, 0.25, 0.9411], ["La", "2e", 0.38, 0.25, 0.541], ["La", "2e", 0.5828, 0.25, 0.9016], ["La", "2e", 0.6932, 0.25, 0.2427], ["La", "2e", 0.7678, 0.25, 0.7299], ["Pt", "2e", 0.0585, 0.25, 0.164], ["Pt", "2e", 0.3473, 0.25, 0.9209], ["Pt", "2e", 0.8178, 0.25, 0.502], ["Ge", "2e", 0.4481, 0.25, 0.3096]]}}, "values": {"formation_energy_eV_per_atom": -0.967, "energy_above_hull_meV_per_atom": 60, "cohesive_energy_eV_per_atom": 5.42, "band_gap_eV": 0.0, "states_at_fermi_level_per_eV_per_atom": 0.95, "unenhanced_sommerfeld_coefficient_mJ_per_K2_per_mol_of_atoms": 2.23, "density_g_per_cm3": 8.1, "volume_Å3_per_atom": 30.59, "magnetic_order": "none", "formation_energy_with_spin_orbit_eV_per_atom": -0.951, "band_gap_with_spin_orbit_eV": 0.0, "states_at_fermi_level_with_spin_orbit_per_eV_per_atom": 0.94, "dimensions_of_bonding": 3, "is_polar": false, "nearest_neighbours_Å": {"La–Pt": 2.88, "La–Ge": 3.16}, "neighbours": {"La1": "4 Pt (3 at 2.91 and 1 at 3.23 Å) and 5 La (2 at 3.66, 1 at 3.84 and 2 at 3.90 Å)", "La2": "4 Pt (2 at 2.95, 1 at 2.99 and 1 at 3.00 Å) and 2 La at 3.96 Å", "La3": "2 Pt at 3.13 Å, 3 Ge (2 at 3.16 and 1 at 3.22 Å) and 7 La at 3.76 to 4.08 Å", "La4": "3 Pt (1 at 2.93 and 2 at 3.01 Å), 2 Ge at 3.32 Å and 4 La (1 at 3.49, 2 at 3.94 and 1 at 3.98 Å)", "La5": "3 Pt (2 at 2.88 and 1 at 3.11 Å), 1 Ge at 3.35 Å and 6 La at 3.76 to 3.98 Å", "La6": "3 Pt (2 at 3.02 and 1 at 3.04 Å), 2 Ge at 3.31 Å and 5 La (1 at 3.49, 2 at 3.90 and 2 at 3.96 Å)", "Pt1 and Pt2": "6 La at 2.88 to 3.02 Å [octahedron, angles 82 to 100°]", "Pt3": "7 La at 2.91 to 3.23 Å", "Ge": "8 La at 3.16 to 3.35 Å"}, "lowest_mixture_of_other_formulas": [{"formula": "La4Pt3", "space_group": "R-3c", "share_of_atoms": 0.544, "formation_energy_eV_per_atom": -1.126, "structure_is_from": "Alexandria"}, {"formula": "La4Ge3", "space_group": "I-43d", "share_of_atoms": 0.233, "formation_energy_eV_per_atom": -0.974, "structure_is_by_analogy": true}, {"formula": "La7Pt3", "space_group": "P6_3mc", "share_of_atoms": 0.222, "formation_energy_eV_per_atom": -0.844, "structure_is_from": "the Materials Project"}], "energy_above_that_mixture_meV_per_atom": 60}, "notes_on_the_results": {"notes": ["DFT reaches this structure both by itself and after a learned potential has taken the relaxation's first steps. No distortion of lower symmetry was looked for, except any that an order of spins or orbitals brings, so the crystal may be unstable against one.", "No lower state came from starting with parallel or opposed spins."]}, "run_times": {"relaxation_and_ground_state": ["The learned potential PET-MAD, first guess at the structure, which DFT may not use (20 atoms): 12 s on 4 vCPUs (AMD EPYC).", "Our DFT code, r²SCAN single point, 2 runs (20 atoms, 18 k-points, spin-polarised): 1.8 to 2.0 min each on 4 vCPUs (Intel Xeon).", "Our DFT code, r²SCAN single point, 23 runs (20 atoms): from 24 s (56 k-points, light settings) to 87 s (56 k-points, spin-polarised, light settings) on 16 vCPUs (Intel Xeon), summing to 21 min.", "Our DFT code, r²SCAN relaxation, 2 runs (20 atoms): 33 s (32 k-points, 6 steps) and 76 s (70 k-points, 7 steps) on 16 vCPUs (Intel Xeon).", "Our DFT code, r²SCAN single point with band energies (20 atoms, 84 k-points, bands at 146 k-points): 2.2 min on 16 vCPUs (Intel Xeon).", "Our DFT code, r²SCAN single point with density of states (20 atoms, 36 k-points, 288-point k-mesh for the density of states): 44 s on 16 vCPUs (Intel Xeon).", "Our DFT code, r²SCAN+SOC single point with density of states (20 atoms, 36 k-points, 288-point k-mesh for the density of states): 3.0 min on 16 vCPUs (Intel Xeon).", "Together these used 7.8 vCPU-hours."]}}